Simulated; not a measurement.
{"formula": "Al2O3", "space_group": "C2/m", "property": "surface energy and band edges", "of": {"face": "(2 0 -1)", "termination": "Al, with O at 0.54 Å beneath it as cut"}, "method": {"name": "r²SCAN on a slab, with HSE06 for the band edges that are marked so", "program": "dft", "known_error": "In our tests on ten faces, ionisation energies were on average 0.4 eV off in HSE06 and 0.8 in r²SCAN, and up to 1.1 and 1.7 too low (MgO), and seven faces' affinities 0.3 and 0.4 eV off on average, and up to 0.9 and 1.2; the surface energy is untested."}, "notes": ["The band edges are the crystal's own, and leave out the face's states in the gap.", "The cut breaks 9.7 Al–O (1.80 Å) bonds per nm², for the two new faces together.", "The slab is bare and stoichiometric. A learned potential (PET-OMat) chose its cut and starting positions, from which r²SCAN relaxed it, with its middle held. A reconstruction may have been missed.", "The remaining notes are on the crystal's structure and ground state.", "A real form can lie above another if it is made at high pressure or temperature. DFT can also misrank two forms, as r²SCAN puts rutile above anatase, and hcp Co above bcc.", "The gap in r²SCAN is typically 20 to 30% too narrow, by our tests."], "structure": {"cell": {"a": 11.807, "b": 2.909, "c": 5.62, "beta": 104.06}, "sites": [["Al", "4i", 0.0904, 0, 0.2957], ["Al", "4i", 0.342, 0, 0.1828], ["O", "4i", 0.1606, 0, 0.6089], ["O", "4i", 0.1734, 0, 0.067], ["O", "4i", 0.4951, 0, 0.7572]], "relaxed_in": "r²SCAN", "starting_structure": "a measured one from the Crystallography Open Database", "slab": {"atoms": 50, "thickness_A": 22.7, "surface_cell": {"a": 2.91, "b": 7.24, "gamma": 78.4}}}, "values": {"surface_energy_J_per_m2": 1.41, "ionisation_energy_eV": 8.3, "electron_affinity_eV": 2.74, "ionisation_energy_hse06_eV": 9.12, "electron_affinity_hse06_eV": 2.55, "gap_at_face_eV": 5.15, "filled_surface_states_above_valence_top_eV": 0.4, "tensile_surface_stress_averaged_over_directions_N_per_m": -3.0, "outer_atoms_move_out_from_slab_middle_A": {"Al": -0.63}}, "measured": ["Measured on Al2O3 (amorphous): electron affinity 3 eV.", "Measured on Al2O3 (phase not stated): electron affinity 1.92 eV.", "Measured on Al2O3 (phase not stated): electron affinity 1 eV.", "Measured on Al2O3 (phase not stated): mean surface energy 0.905 J/m² (polycrystal).", "Measured on Al2O3 (phase not stated): mean surface energy 0.905 J/m² (face)."], "ground_state": {"method": "r²SCAN", "program": "dft", "energy_above_hull_meV_per_atom": 20, "magnetic_order": "none"}, "notes_on_the_results": {"notes": ["Relaxing forms new Al–O bonds of 1.93 Å in place of severed ones.", "The remaining notes are on the crystal's structure and ground state.", "The crystal lies 20 meV per atom above another structure of this formula, a measured one (COD 2300448) in space group R-3c."]}, "run_times": {"this_property": ["The learned potential PET-OMat, first guess at the structure, which DFT may not use (10 atoms): 9 s on 4 vCPUs (Intel Xeon).", "The learned potential PET-OMat, screening and relaxations of candidate slabs, 3 runs (at most 128 atoms): from 58 s (1 face) to 4.5 min (15 faces) on 16 vCPUs, summing to 6.5 min.", "r²SCAN relaxation in a fixed cell, 6 runs (18 k-points, cell with vacuum): from 13 s (30 atoms, 4 steps) to 92 s (50 atoms, 5 steps) on 16 vCPUs, summing to 2.8 min.", "r²SCAN single point, 8 runs: from 4 s (10 atoms, 140 k-points) to 15 s (30 atoms, 21 k-points, cell with vacuum) on 4 vCPUs (AMD EPYC), summing to 69 s.", "r²SCAN single point, 4 runs (cell with vacuum): from 9 s (40 atoms, 28 k-points) to 20 s (50 atoms, 21 k-points) on 16 vCPUs, summing to 59 s.", "r²SCAN single point with band energies, 3 runs (cell with vacuum): from 13 s (40 atoms, 28 k-points, bands at 43 k-points) to 34 s (40 atoms, 28 k-points, bands at 44 k-points) on 16 vCPUs, summing to 77 s.", "r²SCAN single point with band energies, 2 runs (10 atoms, 80 k-points, bands at 1 k-point): 2 to 3 s each on 4 vCPUs (AMD EPYC).", "HSE06 single point with band energies (10 atoms, 80 k-points, bands at 2 k-points): 20 s on 16 vCPUs (AMD EPYC).", "HSE06 single point, 3 runs (30 atoms, cell with vacuum): from 49 s (10 k-points) to 59 s (15 k-points) on 16 vCPUs, summing to 2.7 min.", "Together these used 4.0 vCPU-hours.", "These runs were for 3 cuts of its faces together."]}}